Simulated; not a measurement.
{"formula": "Li2Ca", "space_group": "Fd-3m", "property": "plasma frequency and Fermi velocity", "method": {"name": "r²SCAN", "program": "The DFT code and BoltzTraP2 26.3.1", "known_error": "In our tests on 28 metals, its plasma frequencies missed the measured ones by 13% in the median and were mostly too high, most of all in the magnets Fe and FeSn, at 1.7 and 2.6 times the measured."}, "notes": ["BoltzTraP2 interpolated the bands from 120 irreducible k-points. The sums over the Fermi surface are at 300 K, without spin–orbit coupling. The plasma frequency is Drude's, unscreened. All electrons are taken to have one mean free path λ, which isn't calculated. Correlations that make electrons heavier are left out."], "values": {"plasma_frequency_eV": 5.8, "rms_fermi_velocity_1e5_m_per_s": 7.19, "resistivity_times_mean_free_path_1e-16_ohm_m2": 11.0}, "structure": {"origin_choice": 2, "cell": {"a": 8.808}, "sites": [["Li", "16c", 0, 0, 0], ["Ca", "8b", 0.375, 0.375, 0.375]], "relaxed_in": "r²SCAN", "starting_structure": "a measured one from the Crystallography Open Database"}, "ground_state": {"method": "r²SCAN", "program": "dft", "energy_above_hull_meV_per_atom": 0, "magnetic_order": "none"}, "notes_on_the_results": {"notes": ["On their own k-mesh, these sums have 0.71 states per eV and atom at the Fermi level."]}, "run_times": {"this_property": ["r²SCAN single point with band energies, 3 runs (6 atoms, 7×7×7 k-mesh): from 8 s (bands at 22 k-points) to 15 s (bands at 120 k-points) on 4 vCPUs (AMD EPYC), summing to 31 s.", "r²SCAN single point with band energies, 2 runs (6 atoms, 7×7×7 k-mesh, bands at 320 k-points): 8 to 9 s each on 16 vCPUs (AMD EPYC).", "BoltzTraP2, band interpolation and Boltzmann transport, 3 runs (6 atoms): from 9 s (5 bands, 22 irreducible k-points) to 11 s (6 bands, 120 irreducible k-points) on 4 vCPUs (Intel Xeon), summing to 30 s.", "Together these used 8.6 vCPU-minutes."]}}